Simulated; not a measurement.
{"material": "amorphous Mg₀.₈Si₀.₂O₁.₂ on monolayer MoSe₂", "family": "amorphous insulators on monolayer channels", "design": {"channel": "MoSe2", "host": "Mg", "guest": "Si", "share": 0.2, "nitrogen": 0}, "what": "one periodic stack of amorphous Mg₀.₈Si₀.₂O₁.₂ and monolayer MoSe₂, with two interfaces", "formula": "Mg56Mo12H8O88Se24Si14", "method": "A stack is periodic, with one perfect trigonal prismatic sheet of 12 formula units between the two faces of a film of the insulator. The film was melted and quenched alone by the learned potential PET-MAD, with every mass set to 25 u, and four hydrogens on each face, which extra anions balance (two H₂O in an oxide). Restraints kept it within 21 Å, the anions apart, and each hydrogen on an anion near its face. That potential, with D3's dispersion, laid the sheet on the film and set the stack's height. Then r²SCAN+rVV10 relaxed its atoms for up to about eight steps at Γ, and r²SCAN at one other k-point lined up the sheet and the film's middle by the potentials at their atoms. The insulator's edges are medians over 6 cells of the glass alone, which PET-MAD quenched and r²SCAN relaxed. They are from PBE0 with 1/ε∞ of exact exchange, in one snapshot of PET-MAD's zero-point and 300 K vibrations. The sheet is cut from the 2H crystal, as r²SCAN+rVV10 relaxes that. Its edges are the free sheet's in HSE06, each moved as spin–orbit coupling moves r²SCAN's. The code is our DFT code, but for the crystal, the spin–orbit shifts and the glass's ε∞, which are VASP's.", "check_against_measurements": {"summary": "This method failed its check, against 20 barriers for holes by photoemission on MoS₂ and WS₂ of one or more layers. A change of insulator was 1.31 eV off (root mean square), where 0.5 was allowed and predicting no change gives 1.28. The values were 1.0 eV off, and the worst, one each of TiO₂ and ZnO, 2.5 eV. Three changes of channel on silica were 0.95 eV off, against 0.57. Six conduction edges by internal photoemission were from 0.4 eV too low to 1.4 eV too high. These figures are from before hydrogen was tethered to the anions in the melt. The channel's gap, which the barrier for electrons subtracts, is unchecked, as are the density, the permittivity and the bonds.", "properties": {}}, "caveats": ["The barriers rest on the dipoles of the film's faces, which the potential and the assumed amount of hydrogen set, and the standard errors leave that out. The potential feels no long-range field, and nothing keeps a film unpolarised. So a stack's barriers are for the film's middle, between faces whose own can differ by 2 eV. An insulator that is grown on a sheet may meet it quite differently, and its screening of the sheet's gap isn't included.", "A stack has a gap if r²SCAN gives it over 0.3 eV at its one k-point. The others are averaged in, and the mean is unsound if they are the majority.", "By our own rule, a cell is partly crystallised if its cations' strongest Bragg peak is over half a perfect crystal's. Glassy ones have 0.15 to 0.4 of it, and some lie between.", "The hybrid's gaps of these glasses can miss those of real films by about 2 eV either way. Silica's is 9.9 eV against a measured 8.9 (Afanas'ev and Stesmans, 2000).", "The quick quench leaves defects in some films, such as molecules of water, or silicon with under four anions."], "this_stack": {"electron_barrier_ev": 3.05, "hole_barrier_ev": 1.765, "r2scan_gap_at_one_k_point_ev": 1.55}, "mean_of_all_stacks": {"electron_barrier_ev": 2.784, "hole_barrier_ev": 2.032, "percent_with_a_gap": 100.0}, "partly_crystallised": false, "strongest_bragg_peak_of_the_cations": 0.208, "closest_pair_across_without_hydrogen": {"atoms": "Se–O", "angstrom": 2.86}, "hydrogens_on_no_anion": 0, "oxygens_with_two_or_more_hydrogens": 0, "silicons_with_under_four_anions": 0, "quench_ps": 15.3, "structure_from_learned_potential": {"lattice_angstrom": [[11.46, 0.0, 0.0], [-5.73, 9.924, 0.0], [0.0, 0.0, 26.115]], "sites_fractional": [["Mo", 0.2041, 0.6964, 0.0577], ["Se", 0.8723, 0.364, 0.9972], ["Se", 0.8702, 0.3636, 0.1225], ["Mo", 0.3707, 0.0304, 0.0571], ["Se", 0.0364, 0.6953, 0.9946], ["Se", 0.036, 0.6969, 0.1206], ["Mo", 0.2043, 0.1959, 0.0583], ["Se", 0.8704, 0.8633, 0.9943], ["Se", 0.8703, 0.862, 0.1212], ["Mo", 0.3719, 0.5301, 0.0585], ["Se", 0.0379, 0.1975, 0.9953], ["Se", 0.0377, 0.1958, 0.1221], ["Mo", 0.5383, 0.8624, 0.0571], ["Se", 0.2051, 0.5287, 0.9958], ["Se", 0.2053, 0.5308, 0.1219], ["Mo", 0.5366, 0.3627, 0.0584], ["Se", 0.2033, 0.0301, 0.994], ["Se", 0.2042, 0.0286, 0.1212], ["Mo", 0.7035, 0.6964, 0.0576], ["Se", 0.3701, 0.3625, 0.9949], ["Se", 0.3702, 0.3626, 0.1217], ["Mo", 0.8716, 0.0295, 0.0584], ["Se", 0.5369, 0.6949, 0.9938], ["Se", 0.5379, 0.6974, 0.1215], ["Mo", 0.7036, 0.1966, 0.059], ["Se", 0.3707, 0.8624, 0.9939], ["Se", 0.3737, 0.8657, 0.1194], ["Mo", 0.8696, 0.5301, 0.0586], ["Se", 0.5385, 0.1976, 0.9946], ["Se", 0.5358, 0.1956, 0.1217], ["Mo", 0.0371, 0.8632, 0.0575], ["Se", 0.7034, 0.529, 0.9948], ["Se", 0.7025, 0.5301, 0.1215], ["Mo", 0.0384, 0.3635, 0.0593], ["Se", 0.7063, 0.0316, 0.9956], ["Se", 0.7034, 0.0286, 0.1214], ["O", 0.5471, 0.087, 0.6752], ["O", 0.2644, 0.0171, 0.3583], ["Mg", 0.1773, 0.1103, 0.6193], ["Mg", 0.1864, 0.9008, 0.8135], ["O", 0.0164, 0.7749, 0.5955], ["O", 0.9919, 0.5439, 0.7299], ["Si", 0.7866, 0.6892, 0.5269], ["Mg", 0.2221, 0.3448, 0.4474], ["Si", 0.8795, 0.0197, 0.4141], ["O", 0.2399, 0.6061, 0.6427], ["Mg", 0.7119, 0.4295, 0.3631], ["O", 0.7349, 0.4709, 0.4395], ["Mg", 0.5473, 0.4286, 0.4633], ["O", 0.8111, 0.0416, 0.5683], ["Mg", 0.5553, 0.1752, 0.2982], ["O", 0.9161, 0.7132, 0.4945], ["O", 0.2427, 0.047, 0.5669], ["O", 0.452, 0.508, 0.3256], ["Si", 0.6496, 0.2353, 0.6523], ["O", 0.5342, 0.0113, 0.336], ["O", 0.8499, 0.6686, 0.6725], ["Mg", 0.0053, 0.394, 0.7638], ["O", 0.4849, 0.7954, 0.6189], ["O", 0.2928, 0.5295, 0.483], ["O", 0.2603, 0.193, 0.8036], ["O", 0.3918, 0.1272, 0.2563], ["Si", 0.579, 0.6403, 0.3499], ["O", 0.1903, 0.4435, 0.387], ["O", 0.2819, 0.8503, 0.6323], ["Mg", 0.4412, 0.7399, 0.7624], ["O", 0.3367, 0.9949, 0.871], ["O", 0.5883, 0.488, 0.7564], ["O", 0.6193, 0.9102, 0.7622], ["O", 0.9714, 0.0216, 0.3641], ["Mg", 0.8793, 0.3622, 0.5701], ["O", 0.1438, 0.4212, 0.8121], ["Mg", 0.3309, 0.8827, 0.3557], ["O", 0.0052, 0.5283, 0.2548], ["Mg", 0.133, 0.5378, 0.5045], ["O", 0.1801, 0.2821, 0.6304], ["Mg", 0.6866, 0.83, 0.7145], ["O", 0.5098, 0.654, 0.7139], ["O", 0.7206, 0.3535, 0.6958], ["Si", 0.7037, 0.2592, 0.8345], ["O", 0.0599, 0.4855, 0.8952], ["O", 0.5326, 0.8249, 0.502], ["O", 0.3679, 0.3047, 0.4251], ["Mg", 0.3253, 0.6259, 0.4156], ["O", 0.8322, 0.8733, 0.4392], ["Mg", 0.7526, 0.5226, 0.7216], ["Mg", 0.1147, 0.8783, 0.5327], ["Mg", 0.9784, 0.8901, 0.6985], ["Mg", 0.293, 0.3834, 0.8095], ["Mg", 0.9099, 0.4084, 0.673], ["O", 0.7622, 0.2504, 0.8925], ["O", 0.7991, 0.2938, 0.4098], ["Si", 0.8874, 0.6413, 0.6165], ["O", 0.6481, 0.631, 0.4914], ["Mg", 0.6076, 0.4997, 0.8302], ["Mg", 0.0174, 0.7006, 0.3283], ["O", 0.4843, 0.0168, 0.5524], ["O", 0.906, 0.5033, 0.3427], ["Si", 0.4923, 0.5011, 0.715], ["O", 0.5626, 0.2594, 0.6084], ["Mg", 0.3938, 0.1383, 0.4115], ["Mg", 0.2554, 0.4412, 0.315], ["Si", 0.8572, 0.7748, 0.8046], ["O", 0.2821, 0.0862, 0.673], ["O", 0.532, 0.2722, 0.3559], ["O", 0.7866, 0.248, 0.6269], ["Si", 0.0257, 0.6745, 0.7626], ["O", 0.9409, 0.5307, 0.6131], ["O", 0.2151, 0.7442, 0.2158], ["Si", 0.1732, 0.6337, 0.2623], ["Mg", 0.5405, 0.6987, 0.8619], ["O", 0.5058, 0.089, 0.4514], ["O", 0.9747, 0.3249, 0.3158], ["Mg", 0.0173, 0.1804, 0.3168], ["Mg", 0.7402, 0.0173, 0.8181], ["O", 0.5186, 0.6871, 0.3982], ["O", 0.7241, 0.7053, 0.8408], ["O", 0.1733, 0.2422, 0.5137], ["O", 0.622, 0.9016, 0.8775], ["Mg", 0.0102, 0.1723, 0.6722], ["O", 0.9629, 0.1556, 0.4462], ["Mg", 0.2542, 0.1894, 0.7255], ["Si", 0.8332, 0.9299, 0.5988], ["Mg", 0.2328, 0.3862, 0.5643], ["Mg", 0.594, 0.9393, 0.5666], ["Mg", 0.9811, 0.1863, 0.5216], ["Mg", 0.39, 0.0517, 0.6101], ["Mg", 0.395, 0.3264, 0.3496], ["O", 0.2933, 0.7796, 0.4216], ["O", 0.1245, 0.7031, 0.811], ["O", 0.7535, 0.5844, 0.5762], ["O", 0.0563, 0.085, 0.7265], ["O", 0.5434, 0.491, 0.6589], ["Mg", 0.0002, 0.4051, 0.3874], ["Mg", 0.136, 0.6913, 0.5966], ["O", 0.8314, 0.8353, 0.7522], ["Mg", 0.2771, 0.929, 0.7047], ["Mg", 0.0471, 0.0789, 0.8021], ["O", 0.4812, 0.3083, 0.5202], ["Mg", 0.5398, 0.6566, 0.6298], ["O", 0.1748, 0.7264, 0.5215], ["O", 0.2492, 0.5515, 0.2637], ["Si", 0.9006, 0.4066, 0.2938], ["O", 0.6132, 0.1018, 0.8158], ["Mg", 0.1041, 0.728, 0.4488], ["O", 0.022, 0.3359, 0.6974], ["O", 0.7309, 0.9994, 0.3962], ["O", 0.0469, 0.3775, 0.5478], ["O", 0.3311, 0.3998, 0.7272], ["O", 0.9744, 0.0023, 0.6309], ["Mg", 0.1029, 0.9579, 0.4019], ["O", 0.3901, 0.7316, 0.8336], ["O", 0.6008, 0.3183, 0.8362], ["Mg", 0.3986, 0.9017, 0.4876], ["Mg", 0.1971, 0.5973, 0.8442], ["O", 0.2115, 0.241, 0.3105], ["O", 0.9885, 0.5046, 0.4529], ["O", 0.6638, 0.7775, 0.3147], ["Mg", 0.21, 0.4342, 0.6743], ["Mg", 0.4643, 0.6348, 0.518], ["Mg", 0.8614, 0.877, 0.3099], ["Mg", 0.2272, 0.0765, 0.2947], ["O", 0.7679, 0.3237, 0.5106], ["Mg", 0.2859, 0.1618, 0.5076], ["Si", 0.3537, 0.7657, 0.6517], ["O", 0.3624, 0.003, 0.7737], ["O", 0.1982, 0.9856, 0.4656], ["Mg", 0.5318, 0.017, 0.7429], ["O", 0.7445, 0.3112, 0.2804], ["Mg", 0.6555, 0.9429, 0.3253], ["O", 0.0033, 0.764, 0.3937], ["Si", 0.8219, 0.3989, 0.4563], ["Mg", 0.5297, 0.4086, 0.5884], ["O", 0.4341, 0.5216, 0.5757], ["Mg", 0.9729, 0.308, 0.8601], ["Mg", 0.8259, 0.689, 0.426], ["Mg", 0.4632, 0.9252, 0.8505], ["O", 0.1943, 0.7275, 0.3127], ["O", 0.8238, 0.832, 0.5521], ["Mg", 0.4112, 0.1602, 0.8197], ["O", 0.8469, 0.3346, 0.8066], ["Mg", 0.6419, 0.8224, 0.447], ["O", 0.7212, 0.8349, 0.6408], ["O", 0.4495, 0.5072, 0.8484], ["O", 0.374, 0.8109, 0.712], ["O", 0.694, 0.6028, 0.3671], ["O", 0.0045, 0.8907, 0.8262], ["Mg", 0.567, 0.1951, 0.5227], ["O", 0.9264, 0.1304, 0.8333], ["O", 0.843, 0.0327, 0.2823], ["O", 0.8736, 0.6429, 0.784], ["Mg", 0.6403, 0.113, 0.4021], ["O", 0.0918, 0.8201, 0.7332], ["O", 0.015, 0.8605, 0.2841], ["H", 0.2174, 0.7074, 0.183], ["H", 0.4021, 0.1486, 0.2205], ["H", 0.8293, 0.0475, 0.2471], ["H", 0.0181, 0.8385, 0.2487], ["H", 0.313, 0.9999, 0.906], ["H", 0.6705, 0.94, 0.9089], ["H", 0.7037, 0.2204, 0.9218], ["H", 0.0085, 0.5145, 0.9147]]}, "structure_after_r2scan": {"lattice_angstrom": [[11.46, 0.0, 0.0], [-5.73, 9.924, 0.0], [0.0, 0.0, 26.115]], "sites_fractional": [["Mo", 0.2263, 0.7186, 0.0611], ["Se", 0.894, 0.3854, 0.9996], ["Se", 0.8938, 0.3871, 0.1262], ["Mo", 0.3936, 0.0528, 0.0613], ["Se", 0.0594, 0.7181, 0.997], ["Se", 0.0584, 0.7191, 0.1239], ["Mo", 0.2273, 0.2199, 0.0616], ["Se", 0.893, 0.8865, 0.9972], ["Se", 0.8941, 0.8855, 0.1249], ["Mo", 0.3934, 0.5525, 0.062], ["Se", 0.0608, 0.2209, 0.998], ["Se", 0.0611, 0.2196, 0.1257], ["Mo", 0.5614, 0.8858, 0.0611], ["Se", 0.2275, 0.5518, 0.9981], ["Se", 0.2274, 0.5541, 0.1257], ["Mo", 0.5598, 0.3865, 0.0618], ["Se", 0.227, 0.0534, 0.9976], ["Se", 0.2258, 0.0514, 0.1247], ["Mo", 0.727, 0.7193, 0.0612], ["Se", 0.3935, 0.3865, 0.9979], ["Se", 0.3932, 0.3858, 0.1257], ["Mo", 0.8948, 0.0531, 0.0617], ["Se", 0.5594, 0.7178, 0.9976], ["Se", 0.5609, 0.7196, 0.1252], ["Mo", 0.727, 0.2195, 0.0625], ["Se", 0.3941, 0.8856, 0.9975], ["Se", 0.395, 0.8864, 0.1237], ["Mo", 0.8925, 0.5523, 0.0614], ["Se", 0.5603, 0.22, 0.9985], ["Se", 0.5594, 0.2194, 0.1255], ["Mo", 0.0594, 0.8855, 0.0605], ["Se", 0.726, 0.552, 0.9975], ["Se", 0.7268, 0.5532, 0.1253], ["Mo", 0.0611, 0.3869, 0.0623], ["Se", 0.7286, 0.0538, 0.9985], ["Se", 0.7275, 0.052, 0.1255], ["O", 0.5412, 0.0806, 0.6743], ["O", 0.2603, 0.0118, 0.3573], ["Mg", 0.1718, 0.1031, 0.6196], ["Mg", 0.1791, 0.8941, 0.814], ["O", 0.0088, 0.7689, 0.5961], ["O", 0.9867, 0.5385, 0.7304], ["Si", 0.7787, 0.6826, 0.5264], ["Mg", 0.221, 0.3416, 0.4453], ["Si", 0.8748, 0.0148, 0.4125], ["O", 0.2318, 0.5995, 0.6426], ["Mg", 0.7055, 0.4287, 0.3624], ["O", 0.7297, 0.4653, 0.4382], ["Mg", 0.5418, 0.4242, 0.4626], ["O", 0.8067, 0.0374, 0.5677], ["Mg", 0.5541, 0.1699, 0.2943], ["O", 0.9081, 0.7064, 0.4942], ["O", 0.2381, 0.0415, 0.5669], ["O", 0.4492, 0.5052, 0.3222], ["Si", 0.6445, 0.2293, 0.6515], ["O", 0.5293, 0.006, 0.3336], ["O", 0.8424, 0.6613, 0.6728], ["Mg", 0.0001, 0.3887, 0.7639], ["O", 0.4772, 0.7869, 0.6169], ["O", 0.2877, 0.5246, 0.481], ["O", 0.2549, 0.1861, 0.8035], ["O", 0.384, 0.112, 0.2541], ["Si", 0.5746, 0.6371, 0.3476], ["O", 0.1865, 0.4387, 0.3842], ["O", 0.2758, 0.8443, 0.6312], ["Mg", 0.4326, 0.7325, 0.7611], ["O", 0.3297, 0.9901, 0.8717], ["O", 0.5791, 0.4802, 0.7568], ["O", 0.6122, 0.9032, 0.764], ["O", 0.9679, 0.0165, 0.3628], ["Mg", 0.8738, 0.355, 0.5691], ["O", 0.138, 0.4148, 0.8126], ["Mg", 0.3258, 0.8767, 0.3547], ["O", 0.0028, 0.5216, 0.2502], ["Mg", 0.1272, 0.5327, 0.5029], ["O", 0.1733, 0.2748, 0.63], ["Mg", 0.6808, 0.8256, 0.7148], ["O", 0.5048, 0.6486, 0.7138], ["O", 0.7137, 0.3459, 0.696], ["Si", 0.7017, 0.2581, 0.8364], ["O", 0.0619, 0.4806, 0.8995], ["O", 0.5275, 0.8194, 0.5005], ["O", 0.3665, 0.3014, 0.4215], ["Mg", 0.3196, 0.6212, 0.414], ["O", 0.8275, 0.8688, 0.4381], ["Mg", 0.7429, 0.5149, 0.7213], ["Mg", 0.1086, 0.871, 0.5339], ["Mg", 0.9727, 0.884, 0.6982], ["Mg", 0.2883, 0.378, 0.8097], ["Mg", 0.9039, 0.4033, 0.6728], ["O", 0.7574, 0.2525, 0.8955], ["O", 0.7944, 0.2898, 0.4069], ["Si", 0.8792, 0.6345, 0.6165], ["O", 0.6411, 0.6251, 0.4903], ["Mg", 0.6006, 0.4941, 0.8305], ["Mg", 0.0104, 0.6937, 0.3276], ["O", 0.4804, 0.0124, 0.5506], ["O", 0.892, 0.4951, 0.3362], ["Si", 0.4847, 0.4947, 0.7147], ["O", 0.558, 0.254, 0.6076], ["Mg", 0.3975, 0.14, 0.4071], ["Mg", 0.2524, 0.4382, 0.3124], ["Si", 0.8506, 0.7694, 0.8047], ["O", 0.2727, 0.0773, 0.6746], ["O", 0.5303, 0.2699, 0.3505], ["O", 0.782, 0.2419, 0.6266], ["Si", 0.0183, 0.6678, 0.7636], ["O", 0.9323, 0.5236, 0.6126], ["O", 0.2079, 0.7383, 0.2142], ["Si", 0.1675, 0.6266, 0.2608], ["Mg", 0.5347, 0.6954, 0.8598], ["O", 0.5024, 0.0864, 0.4488], ["O", 0.9734, 0.3235, 0.313], ["Mg", 0.014, 0.1765, 0.3155], ["Mg", 0.7342, 0.0114, 0.82], ["O", 0.5131, 0.6844, 0.3953], ["O", 0.7174, 0.701, 0.8411], ["O", 0.1704, 0.2367, 0.5112], ["O", 0.61, 0.8956, 0.8785], ["Mg", 0.0011, 0.1653, 0.6712], ["O", 0.9572, 0.1515, 0.4442], ["Mg", 0.245, 0.1845, 0.7252], ["Si", 0.8271, 0.9248, 0.5984], ["Mg", 0.2273, 0.3783, 0.5633], ["Mg", 0.5882, 0.9331, 0.5653], ["Mg", 0.9776, 0.1811, 0.5197], ["Mg", 0.386, 0.0453, 0.6089], ["Mg", 0.3923, 0.3237, 0.3459], ["O", 0.2889, 0.7755, 0.4206], ["O", 0.1147, 0.6948, 0.813], ["O", 0.7456, 0.5785, 0.5761], ["O", 0.0471, 0.0801, 0.7268], ["O", 0.5355, 0.4832, 0.6588], ["Mg", 0.9958, 0.3999, 0.3849], ["Mg", 0.1279, 0.6834, 0.5965], ["O", 0.8255, 0.8301, 0.7524], ["Mg", 0.2727, 0.9217, 0.705], ["Mg", 0.0396, 0.0732, 0.8026], ["O", 0.4745, 0.3009, 0.5187], ["Mg", 0.5355, 0.6506, 0.6287], ["O", 0.1669, 0.7189, 0.5215], ["O", 0.2513, 0.5519, 0.2606], ["Si", 0.8945, 0.3985, 0.2888], ["O", 0.6145, 0.1015, 0.8168], ["Mg", 0.1021, 0.7319, 0.449], ["O", 0.0146, 0.329, 0.6975], ["O", 0.7273, 0.9943, 0.3934], ["O", 0.0424, 0.372, 0.5465], ["O", 0.3232, 0.3948, 0.7274], ["O", 0.9688, 0.9956, 0.6302], ["Mg", 0.099, 0.9532, 0.4012], ["O", 0.3828, 0.725, 0.8324], ["O", 0.5961, 0.3143, 0.8373], ["Mg", 0.3956, 0.8982, 0.4858], ["Mg", 0.1917, 0.591, 0.8447], ["O", 0.2078, 0.2357, 0.3073], ["O", 0.9837, 0.4992, 0.4502], ["O", 0.6598, 0.7728, 0.3118], ["Mg", 0.2023, 0.4273, 0.6733], ["Mg", 0.4574, 0.6291, 0.5173], ["Mg", 0.8581, 0.8729, 0.3084], ["Mg", 0.2203, 0.0669, 0.2932], ["O", 0.7646, 0.3176, 0.5085], ["Mg", 0.2795, 0.1514, 0.5065], ["Si", 0.3474, 0.7592, 0.6502], ["O", 0.3618, 0.991, 0.7764], ["O", 0.1862, 0.9688, 0.466], ["Mg", 0.5304, 0.0129, 0.7419], ["O", 0.7434, 0.2965, 0.2711], ["Mg", 0.6516, 0.9382, 0.3226], ["O", 0.9973, 0.7591, 0.3923], ["Si", 0.8177, 0.3935, 0.4542], ["Mg", 0.5236, 0.402, 0.5874], ["O", 0.4279, 0.5148, 0.5748], ["Mg", 0.9721, 0.3048, 0.8606], ["Mg", 0.821, 0.6849, 0.4254], ["Mg", 0.4531, 0.9213, 0.8452], ["O", 0.1853, 0.7147, 0.3128], ["O", 0.8125, 0.8241, 0.5519], ["Mg", 0.4064, 0.1547, 0.8197], ["O", 0.8468, 0.3351, 0.8097], ["Mg", 0.6366, 0.8155, 0.4458], ["O", 0.7154, 0.8324, 0.6412], ["O", 0.4428, 0.5021, 0.8499], ["O", 0.3702, 0.8062, 0.7104], ["O", 0.6889, 0.6, 0.3662], ["O", 0.9973, 0.8848, 0.8269], ["Mg", 0.5634, 0.1909, 0.5209], ["O", 0.9204, 0.1241, 0.8363], ["O", 0.8405, 0.0296, 0.2807], ["O", 0.8659, 0.6369, 0.7843], ["Mg", 0.6377, 0.1076, 0.4002], ["O", 0.0871, 0.8149, 0.7349], ["O", 0.0137, 0.8577, 0.2823], ["H", 0.3031, 0.7907, 0.2079], ["H", 0.3913, 0.137, 0.2187], ["H", 0.8261, 0.0493, 0.2462], ["H", 0.0148, 0.8333, 0.2469], ["H", 0.3069, 0.9946, 0.9069], ["H", 0.6586, 0.9349, 0.9097], ["H", 0.6939, 0.2216, 0.9234], ["H", 0.9997, 0.5086, 0.9106]]}, "definitions": "The barrier for holes is the channel's valence edge less the insulator's, and that for electrons is the insulator's conduction edge less the channel's. By our own rule, the glass's valence edge passes over one filled level for every 20 anions, which in oxides usually puts it 0.2 to 0.7 eV under the highest, and with nitrogen can put it further. Its conduction edge passes over up to as many empty levels that are spread over fewer than ten atoms.", "run_times": ["r²SCAN and HSE06 on the channel in our DFT code, 2 runs (3 to 12 atoms): 10 to 58 s each on 16 vCPUs (AMD EPYC).", "melt, quench and vibrations of the glass with PET-MAD, 6 runs (132 atoms): 2,830 to 3,625 s each on 4 vCPUs (AMD EPYC).", "r²SCAN relaxation of the glass in our DFT code, 6 runs (132 atoms): 139 to 285 s each on 16 vCPUs (AMD EPYC, Intel Xeon).", "levels of the glass in our DFT code, once with HSE06 and twice with dielectric-dependent PBE0, 6 runs (132 atoms): 309 to 537 s each on 16 vCPUs (AMD EPYC, Intel Xeon).", "melt and quench of the film with PET-MAD, 16 runs (166 atoms): 2,121 to 3,254 s each on 4 vCPUs (AMD EPYC).", "relaxation of the sheet on the film with PET-MAD and D3, 16 runs (202 atoms): 334 to 892 s each on 4 vCPUs (AMD EPYC, Intel Xeon).", "r²SCAN+rVV10 relaxation of the stack in our DFT code, 16 runs (202 atoms): 70 to 158 s each on 16 vCPUs (AMD EPYC, Intel Xeon)."]}